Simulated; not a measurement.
{"formula": "Y4BiN3", "space_group": "P6_3/mmc", "property": "plasma frequency and Fermi velocity", "method": {"name": "r²SCAN", "program": "The DFT code and BoltzTraP2 26.3.1", "known_error": "In our tests on 28 metals, its plasma frequencies missed the measured ones by 13% in the median and were mostly too high, most of all in the magnets Fe and FeSn, at 1.7 and 2.6 times the measured."}, "notes": ["BoltzTraP2 interpolated the bands from 972 irreducible k-points. The sums over the Fermi surface are at 300 K, without spin–orbit coupling. The plasma frequency is Drude's, unscreened. All electrons are taken to have one mean free path λ, which isn't calculated. Correlations that make electrons heavier are left out."], "values": {"plasma_frequency_eV": 4.31, "rms_fermi_velocity_1e5_m_per_s": 6.84, "resistivity_times_mean_free_path_1e-16_ohm_m2": 19.1, "lowest_plasma_frequency_eV": 1.86, "highest_plasma_frequency_eV": 5.11, "resistivity_times_mean_free_path_along_best_axis_1e-16_ohm_m2": 13.8, "resistivity_times_mean_free_path_along_worst_axis_1e-16_ohm_m2": 82.8}, "structure": {"cell": {"a": 3.542, "c": 26.281}, "sites": [["Y", "4e", 0, 0, 0.1545], ["Y", "4f", "1/3", "2/3", 0.0513], ["Bi", "2c", "1/3", "2/3", 0.25], ["N", "2a", 0, 0, 0], ["N", "4f", "1/3", "2/3", 0.6094]], "relaxed_in": "r²SCAN", "starting_structure": "a calculated one from the Open Quantum Materials Database"}, "ground_state": {"method": "r²SCAN", "program": "dft", "energy_above_hull_meV_per_atom": 136, "magnetic_order": "none"}, "notes_on_the_results": {"notes": ["The plasma frequency is 5.11 eV in the ab plane and 1.86 along c, with a root mean square of 4.31. On their own k-mesh, these sums have 0.27 states per eV and atom at the Fermi level.", "The resistivity times λ is 13.8 × 10⁻¹⁶ Ω m² in the ab plane and 82.8 along c, with a harmonic mean of 19.1."]}, "run_times": {"this_property": ["r²SCAN single point with band energies, 9 runs (16 atoms, 242 k-points): from 8 s (bands at 42 k-points) to 38 s (bands at 972 k-points) on 16 vCPUs (AMD EPYC), summing to 3.2 min.", "BoltzTraP2, band interpolation and Boltzmann transport, 5 runs (16 atoms, 8 bands): from 7 s (42 irreducible k-points) to 18 s (972 irreducible k-points) on 4 vCPUs (AMD EPYC), summing to 49 s.", "Together these used 55 vCPU-minutes."]}}